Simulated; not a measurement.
{"formula": "NiInPuO6", "space_group": "P-31c", "property": "refractive index and optical absorption", "method": {"name": "r²SCAN+U by independent particles, moved to HSE06's gap, without excitons, local fields, phonons or spin–orbit coupling", "program": "dft", "known_error": "We have no test on magnets, and in our tests on 54 other crystals with direct gaps over 1.2 eV, it missed the refractive index measured below the gap by 3% on average."}, "notes": ["In a magnet one shift for all transitions is crude, and those within an ion's own shell, which colour many such crystals, are missing. With Pu, spin–orbit coupling could lower the edge by anything from almost nothing to about 1.2 eV, and no value from this spectrum is corrected for that. If p, d or f levels of Pu form a band edge, spin–orbit coupling mixes them, which can brighten a weak or forbidden transition, though not one that parity forbids, and can shrink the spread between polarisations. r²SCAN+U misplaces the f levels of Pu, so the transitions from or to them are unreliable.", "Spin–orbit coupling, which is left out, splits a partly filled f shell, and may change the gap and this spectrum markedly.", "The onsets share the error of HSE06's gap. We have no test on such magnets, and in our tests on four magnetic dioxides of actinides HSE06 missed the measured gap by 0.3 eV on average.", "Coordinates of k are in the reciprocal axes of the conventional cell.", "The remaining notes are on the crystal's structure and ground state.", "A partly filled 5f shell has several states in r²SCAN, and a calculation can end in one that is up to 0.1 eV per atom above the lowest, with another gap and another ranking of the magnetic orders.", "r²SCAN puts the filled 5f levels of plutonium too high and the empty ones too low, so the real gap may be much wider than r²SCAN's, as it was by 1.5 to 2 eV in our tests of three dioxides.", "With spin–orbit coupling a gap in r²SCAN+U is usually too narrow, so it needn't be nearer the real one than the gap without.", "r²SCAN+U can choose the wrong magnetic order, or give one to a crystal that really has none."], "caution": "The crystal's structure or ground state is in some doubt; see the notes after the results.", "values": {"refractive_index_at_long_wavelengths": 2.44, "electronic_permittivity": 5.96, "refractive_index_at_589_nm": 2.7, "refractive_index_at_589_nm_by_polarisation": {"across c": 2.77, "along c": 2.56}, "birefringence_at_long_wavelengths": 0.158, "birefringence_at_589_nm": 0.21, "abbe_number": null, "onset_of_direct_absorption_at_1_per_μm_eV": 2.52, "onset_above_band_gap_eV": 0.02, "onset_of_direct_absorption_at_10_per_μm_eV": 2.69, "direct_absorption_at_589_nm_per_μm": 0, "efficiency_of_an_ideal_solar_cell_0.5_μm_thick_by_direct_absorption_percent": 11.8}, "structure": {"cell": {"a": 5.18, "c": 9.41}, "sites": [["Ni", "2c", "1/3", "2/3", 0.25], ["In", "2b", 0, 0, 0], ["Pu", "2d", "2/3", "1/3", 0.25], ["O", "12i", 0.007, 0.3477, 0.6324]], "relaxed_in": "r²SCAN+U (U = 2.4 eV on Ni)", "starting_structure": "a calculated one from the Alexandria database"}, "ground_state": {"method": "r²SCAN+U", "program": "dft", "energy_above_hull_meV_per_atom": 47, "magnetic_order": "antiferromagnetic"}, "notes_on_the_results": {"notes": ["Every transition is moved up by 0.96 eV, which makes the least direct gap 2.50 eV, as in HSE06. That is also its band gap, to within 0.02 eV.", "The transition across r²SCAN+U's least direct gap, at a point near k = (0.08, 0.04, 0.2), is weak: its Kane energy 2|p|²/m is 0.01 eV, as a mean over polarisations (0.02 across c and 0.00 along c). No transition at that point up to 3.0 eV higher has a mean Kane energy of 1 eV.", "Some polarisation reaches 1 per μm at 2.50 eV, and at 2.62 eV all of them do, a spread of 0.12 eV. By axis, it is first reached at 2.50 eV across c and 2.62 eV along c.", "Up to 10 eV, the mean ε₂, smoothed by 0.1 eV, has peaks of 5.8 at 3.0 eV, 4.5 at 3.9 eV and 7.0 at 6.2 eV.", "The mean index rises by 0.4399 from 656 to 486 nm, for an Abbe number of 3.9, which doesn't count, since the crystal absorbs at or near those wavelengths.", "Sunlight (AM1.5G) offers 6.3 mA/cm² above the band gap of 2.49 eV, of which a film 500 nm thick on a mirror, with no reflection at its front, absorbs 5.8. With only the radiative loss of a perfect absorber with that gap, a film's efficiency would be 11.8%.", "The remaining notes are on the crystal's structure and ground state.", "The ground state's moments on plutonium are the spins alone, without the orbital moments that spin–orbit coupling brings. The real moments on plutonium, and their order, may be quite different, or they may vanish."]}, "run_times": {"this_property": ["HSE06 single point with band energies, 2 runs (18 atoms, 48 k-points, bands at 5 k-points, spin-polarised): 2.5 to 8.3 min each on 16 vCPUs.", "PBEsol+U single point, 2 runs (18 atoms, 18 k-points, spin-polarised): 21 to 35 s each on 4 vCPUs (Intel Xeon).", "PBEsol+U search for the lowest filling of the orbitals (18 atoms, 18 k-points, spin-polarised, light settings): 94 s on 4 vCPUs (Intel Xeon).", "r²SCAN+U single point with independent-particle optics, 2 runs (18 atoms, 196 k-points, spin-polarised): 66 s (1 k-point for the optics, 60 empty bands) and 14 min (84 empty bands, k·p interpolation between the k-points) on 16 vCPUs (Intel Xeon).", "Together these used 7.1 vCPU-hours."]}}